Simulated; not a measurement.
{"formula": "Y4PSeS2", "space_group": "P2/m", "property": "relaxed structure and formation energy", "method": {"name": "r²SCAN", "program": "dft", "known_error": "On compounds other than oxides and halides in our tests, it missed measured formation enthalpies by 0.06 eV per atom and volumes by 1.6% on average. Its competing phases and elements may have used any of our builds. Put on one zero, their energies agreed within 0.13 meV per atom in nine of ten, but about one magnetic run in fifty ended in another state."}, "notes": ["A learned potential took the relaxation's first steps, and DFT finished it. No distortion of lower symmetry was looked for, except any that an order of spins or orbitals brings, so the crystal may be unstable against one.", "The hull is built from a list of measured and predicted phases of these elements, in the same method. Most of those were relaxed by a learned potential and then loosely by DFT, which in a few left the potential's cell as it was.", "In our tests the cohesive energies of 22 transition metals missed by 0.4 eV per atom on average, and a compound carries its elements' errors in proportion.", "The states at the Fermi level are averaged over about 0.1 eV.", "A label such as Y1 counts that element's sites, in the structure's order.", "The formation energy is relative to hcp Y (ferromagnetic in r²SCAN, unlike the real metal; the moments lower that metal by about 40 meV per Y atom), black P (measured enthalpies usually start from red P or else from white P, which lies higher), trigonal Se and orthorhombic S₈.", "Our list of phases has no other structure of this formula, so none was compared."], "values": {"formation_energy_eV_per_atom": -2.152, "energy_above_hull_meV_per_atom": 11, "cohesive_energy_eV_per_atom": 5.69, "band_gap_eV": 0.0, "states_at_fermi_level_per_eV_per_atom": 0.36, "unenhanced_sommerfeld_coefficient_mJ_per_K2_per_mol_of_atoms": 0.86, "density_g_per_cm3": 4.93, "volume_Å3_per_atom": 22.29, "magnetic_order": "none", "dimensions_of_bonding": 3, "is_polar": false, "nearest_neighbours_Å": {"Y–S": 2.74, "Y–P": 2.76, "Y–Se": 2.88}, "neighbours": {"Y1": "3 S (2 at 2.74 and 1 at 2.87 Å), 1 P at 2.76 Å and 2 Se at 2.89 Å [YS₃PSe₂ octahedron]", "Y2": "3 S (1 at 2.75 and 2 at 2.86 Å), 2 P at 2.77 Å and 1 Se at 2.88 Å [YS₃P₂Se octahedron]", "P": "6 Y (2 at 2.76 and 4 at 2.77 Å)", "Se": "6 Y (2 at 2.88 and 4 at 2.89 Å)", "S1": "6 Y (4 at 2.74 and 2 at 2.75 Å)", "S2": "6 Y (4 at 2.86 and 2 at 2.87 Å)"}, "shortest_distances_of_other_pairs_Å": {"Y–Y": 3.78}, "lowest_mixture_of_other_formulas": [{"formula": "Y4PS3", "space_group": "I4/mmm", "share_of_atoms": 0.5, "formation_energy_eV_per_atom": -2.216, "structure_is_from": "Alexandria"}, {"formula": "Y4PSe2S", "space_group": "P2/m", "share_of_atoms": 0.5, "formation_energy_eV_per_atom": -2.11, "structure_is_from": "Alexandria"}], "energy_above_that_mixture_meV_per_atom": 11}, "structure": {"cell": {"a": 6.858, "b": 3.973, "c": 6.937, "beta": 109.38}, "sites": [["Y", "2m", 0.258, 0, 0.768], ["Y", "2n", 0.2477, 0.5, 0.2358], ["P", "1a", 0, 0, 0], ["Se", "1f", 0, 0.5, 0.5], ["S", "1e", 0.5, 0.5, 0], ["S", "1g", 0.5, 0, 0.5]], "relaxed_in": "r²SCAN", "before_relaxation": {"source": "a calculated one from the Alexandria database", "space_group": "P2/m", "cell": {"a": 6.869, "b": 3.975, "c": 6.967, "beta": 109.23}, "sites": [["Y", "2m", 0.2586, 0, 0.769], ["Y", "2n", 0.2477, 0.5, 0.2351], ["P", "1a", 0, 0, 0], ["Se", "1f", 0, 0.5, 0.5], ["S", "1e", 0.5, 0.5, 0], ["S", "1g", 0.5, 0, 0.5]]}}, "notes_on_the_results": {"notes": ["Through its 1 P, 2 Se and 3 S, Y1 shares edges with 12 Y, and corners with 6 Y (Y–S/P/Se–Y 180°). Through its 2 P, 1 Se and 3 S, Y2 shares edges with 12 Y, and corners with 6 Y (Y–S/P/Se–Y 180°).", "No lower state came from starting with parallel spins."]}, "run_times": {"relaxation_and_ground_state": ["The learned potential PET-MAD, first guess at the structure, which DFT may not use (8 atoms): 15 s on 4 vCPUs (AMD EPYC).", "r²SCAN single point, 4 runs (8 atoms): from 12 s (200 k-points, light settings) to 22 s (200 k-points, spin-polarised, light settings) on 4 vCPUs (AMD EPYC), summing to 64 s.", "r²SCAN single point (8 atoms, 490 k-points): 8 s on 16 vCPUs (AMD EPYC).", "r²SCAN relaxation (8 atoms, 240 k-points, 4 steps): 9 s on 16 vCPUs (AMD EPYC).", "r²SCAN single point with band energies (8 atoms, 250 k-points, bands at 366 k-points): 12 s on 16 vCPUs (AMD EPYC).", "Together these used 13 vCPU-minutes."]}}